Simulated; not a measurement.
{"formula": "LaVO4", "space_group": "I4_1/amd", "property": "orbital make-up of the electronic states", "method": {"name": "r²SCAN, with Löwdin's projections of the states", "program": "our DFT code", "known_error": "In our tests on 61 crystals, our DFT code and VASP agreed within 0.05 eV on a centre and 1 point on a share nine times in ten, but another choice of orbitals often changes a share by 10 to 60% of itself, and typically moves a centre by 0.1 eV, or by 0.3 for an early metal's d and 0.7 for a metal's p."}, "notes": ["Our DFT code projects the states on free atoms' orbitals, made orthogonal by Löwdin's method, and our own script averages over energy, so counts and shares are approximate.", "A shell's centre is the mean energy of the middle 80% of its filled states, over all its element's atoms, and its marks are the means around their 10% and 90% points. Its count includes its share of the bonds, so a formally empty shell has one too.", "What a shell has below the lowest energy that is counted, as in the 2s bands of N, O and F, is left out, so its count can be short.", "Energies are from the valence-band top, and states are counted down to −12 eV. A shell may have gaps between its marks, so its centre is a mean and needn't be a level. Weight in a distant band can pull a mark far out, and the centre too.", "The shares of the highest filled and the lowest empty state are means over any states that are degenerate with them. Those within 0.3 eV can differ, since a flatter band nearby can outweigh that state.", "The rest of the states lies in shells that aren't named, such as most elements' outer s, or in no orbital, as between the atoms. Most metals' empty p shells aren't projected on, so their neighbours' counts and shares take in part of that weight.", "The d shell of La is wide enough to take in part of the neighbours' states, so its weight in the filled states can be too high.", "The f shell of La is empty in the free atom, so its count is mixed in from other states, and its weight in the filled states depends much on the projection.", "The remaining notes are on the crystal's structure and ground state.", "In our tests on thirteen oxides of pentavalent V, the gap in r²SCAN was from 13% narrower than the measured one to 30% wider, and more often wider."], "structure": {"origin_choice": 2, "cell": {"a": 7.468, "c": 6.542}, "sites": [["La", "4a", 0, 0.75, 0.125], ["V", "4b", 0, 0.25, 0.375], ["O", "16h", 0, 0.0731, 0.2087]], "relaxed_in": "r²SCAN", "starting_structure": "a calculated one from the Materials Project"}, "values": {"filled_shells": {"La 5d": {"electrons_per_atom": 1.1, "centre_eV": -2.31, "lower_mark_eV": -3.4, "upper_mark_eV": -0.9}, "La 4f": {"electrons_per_atom": 0.2, "centre_eV": -1.39, "lower_mark_eV": -2.8, "upper_mark_eV": -0.4}, "V 3d": {"electrons_per_atom": 2.9, "centre_eV": -2.76, "lower_mark_eV": -3.4, "upper_mark_eV": -1.9}, "O 2p": {"electrons_per_atom": 4.7, "centre_eV": -1.71, "lower_mark_eV": -3.2, "upper_mark_eV": -0.4}}, "shares_within_0.3_eV_of_the_valence_band_top_percent": {"O 2p": 97, "La 4f": 1, "La 5d": 1, "the rest": 2}, "shares_within_0.3_eV_of_the_conduction_band_bottom_percent": {"V 3d": 66, "La 5d": 20, "O 2p": 12, "La 4f": 1, "the rest": 1}, "shares_of_the_highest_filled_state_percent": {"O 2p": 96, "La 4f": 1, "La 5d": 1, "the rest": 2}, "shares_of_the_lowest_empty_state_percent": {"V 3d": 67, "La 5d": 25, "O 2p": 7, "the rest": 1}}, "ground_state": {"method": "r²SCAN", "program": "our DFT code", "energy_above_hull_meV_per_atom": 0, "magnetic_order": "none"}, "run_times": {"this_property": ["Our DFT code, r²SCAN single point with density of states (12 atoms, 5×5×5 k-mesh, 11×11×11 k-mesh for the density of states): 9 s on 16 vCPUs (AMD EPYC)."]}}